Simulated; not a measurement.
{"step": "SiFI2* → SiFI* + I*", "face": "NiSi(010)", "about": "Part of a network of reactions for the thermal atomic layer deposition of NiSi on itself. The slab was cut from the crystal at rev-vdW-DF2's lattice (a = 5.156, b = 3.364, c = 5.600 Å), and is 6.7 Å thick, with its lowest 40% of atoms held and Ni and Si outermost. In rev-vdW-DF2 its surface energy is 16% above that of the lowest face that was tried, (111), at chemical potentials midway between those of the film's equilibria with its two neighbouring solids. In rev-vdW-DF2's tests of this slab with Cl, CO and an adatom, a finer k-mesh than the energies' moved an energy of adsorption by up to 0.01 eV (0.9%), a wider cell (where the site was the same) by 0.05 eV (3.9%), and more held layers by 0.03 eV (2.3%), where the percentages are of those energies' mean size. Large adsorbates in the wide cell also shift the top atoms sideways, by up to 0.5 Å, which those tests don't cover. ", "method": "Plane-wave PAW DFT in our DFT code. rev-vdW-DF2 made the structures and vibrations, from starts that learned potentials proposed, and r²SCAN+rVV10, optB88-vdW and RPBE are single points on those structures. optB88-vdW is close kin to rev-vdW-DF2, so their agreement shows little, and RPBE has no dispersion, so it binds large fragments too weakly. A star marks what is adsorbed. Each fragment is alone in its cell on a clean face, where a film that grows is crowded and rough. Energies are electronic, with no zero-point energy unless they say so. The slab is Ni40Si40, with its lowest 32 atoms held, in a cell of 1.16 nm² by 22.5 Å, with a dipole correction. Its k-mesh is 2×2 shifted for structures and 3×3 shifted for energies, which are extrapolated from a Gaussian smearing of 0.2 eV. Each energy had a search for lower electronic states. rev-vdW-DF2's also tested for a magnet, and the other methods have spin only where it found one. Wavenumbers are with the slab held still, so by the reduced mass the stretch of a bond to one of its atoms is too low, by up to about half where that atom is much the lighter. Reactants and products are each at their lowest found, and apart, from runs that aren't among those timed here. Atoms count as bonded within 1.22 times the sum of their covalent radii plus 0.1 Å, and hollows of different stacking aren't told apart.", "search": "The learned potential PET-MAD began 18 scans and 40 guesses with the bonds half made, and refined the lowest, which it also tried at 24 other places. Another learned potential climbed from 32 copies of the lowest tops. DFT tried 4 of the lowest paths, and a lower one may exist. Moves between sites and conformers are taken to be faster than the step. One calculator jumped between all these structures, which is the likely cause of any warning on its trajectory's energy.", "known_errors": ["Against 15 barriers of small molecules on Ru, Rh, Ir and NiAl, derived from measurements (three are those of functionals that match molecular beams, one of them RPBE), the mean absolute error was 0.41 eV (46% of the mean size) in rev-vdW-DF2, 0.50 (55%) in r²SCAN+rVV10, 0.35 (39%) in optB88-vdW and 0.16 (18%) in RPBE. On average rev-vdW-DF2 put the 7 from the gas 0.56 eV (77%) too low, the 5 splittings on the surface 0.29 eV (31%) too low and the 3 recombinations 0.28 eV (22%) too high. In rev-vdW-DF2, 29 differences between them of over 0.2 eV (0.87 on average) were 58% off, and 86% had the right sign. So rev-vdW-DF2 missed our pass mark (0.2 eV and 25%, with differences under 50% off and 85% right in sign). RPBE met it. Trends between faces are barely tested. No measured case had a halogen, a precursor or a large ligand, or was on Mo or a silicide.", "A random 162 steps were searched again on PET-MAD alone, about three times as hard and from another seed. In rev-vdW-DF2 its top was over 0.1 eV lower (about 14% of a typical barrier) in 24, and that much higher in 11. Only 10 of the lower ones were converged saddles that lead to the products, and those were at most 0.5 eV lower.", "As a test of the program alone, VASP made r²SCAN+rVV10 single points on the same structures for 1099 steps of smaller fragments without spin. Its barriers differed from our DFT code's by a mean 0.004 eV (0.6% of their mean size), and by at most 0.03."], "outcome": "The top is a saddle that was converged on DFT's forces, with a negative curvature along its mode. DFT relaxations from its two sides gave the structures before and after it. Those could stop at 0.05 eV/Å, so either may be a shelf and no true minimum.", "top_above_the_reactants_eV": {"rev-vdW-DF2": 0.09, "r²SCAN+rVV10": 0.09, "optB88-vdW": 0.08, "RPBE": 0.08, "range": "0.01 eV, of values near zero (0.01 eV without RPBE)"}, "reaction_energy_eV": {"rev-vdW-DF2": -0.85, "r²SCAN+rVV10": -1.05, "optB88-vdW": -0.82, "RPBE": -0.89, "range": "0.23 eV, 25% of their mean size (0.23 eV without RPBE)", "signs": "agree"}, "rates": {"about": "By transition-state theory, at kT/h over the highest in free energy of the top and the two sides, with no tunnelling, diffusion or count of equivalent paths. Where two fragments meet, a constant is per site, and is to be multiplied by both coverages. The adsorbate's atoms vibrate harmonically on a rigid slab, with imaginary modes and those under 50 cm⁻¹ raised to that, which understates the entropy of what is loosely bound.", "°C": [200, 300, 400], "forward": {"rev-vdW-DF2_zero_point_change_to_the_top_eV": 0.0, "rev-vdW-DF2_prefactor_over_the_top_at_300_°C_per_s": "8.3e+11", "log10_rate_constant_per_s": {"rev-vdW-DF2": [11.0, 11.1, 11.2], "r²SCAN+rVV10": [10.9, 11.1, 11.2], "optB88-vdW": [11.0, 11.2, 11.3], "RPBE": [11.1, 11.2, 11.3], "range": [0.2, 0.1, 0.1], "range_without_RPBE": [0.1, 0.1, 0.1]}}, "backward": {"rev-vdW-DF2_zero_point_change_to_the_top_eV": -0.01, "rev-vdW-DF2_prefactor_over_the_top_at_300_°C_per_s": "2.0e+12", "log10_rate_constant_per_s": {"rev-vdW-DF2": [2.4, 4.2, 5.4], "r²SCAN+rVV10": [0.2, 2.3, 3.8], "optB88-vdW": [2.8, 4.4, 5.6], "RPBE": [2.1, 3.9, 5.1], "range": [2.6, 2.1, 1.8], "range_without_RPBE": [2.6, 2.1, 1.8]}}}, "in_rev-vdW-DF2": {"apart": {"SiFI2*": "Si to 1 Ni; I to 1 Si (×2)", "SiFI*": "Si to 2 Si; I to 1 Ni", "I*": "I to 1 Ni and 2 Si"}, "along_the_path": {"before": {"eV_against_the_top_on_the_structures_mesh": -0.04, "parting_Si2–I4_Å": 2.59, "bonded": "Si to 1 Ni; I to 1 Si; I to 1 Ni"}, "top": {"eV_against_the_top_on_the_structures_mesh": 0.0, "parting_Si2–I4_Å": 2.77, "bonded": "Si to 2 Ni; I to 1 Si; I to 1 Ni"}, "after": {"eV_against_the_top_on_the_structures_mesh": -0.14, "parting_Si2–I4_Å": 3.47, "bonded": "Si to 2 Ni; I to 1 Si; I to 2 Ni"}}, "at_the_top": {"bonds_to_the_slab_Å": {"Si2–Ni(s)": [2.2, 2.41], "I3–Si(s)": [2.83], "I4–Ni(s)": [2.67]}, "own_bonds_Å": {"F1–Si2": 1.61, "Si2–I3": 2.64, "Si2–I4": 2.77}, "bader_charge_e": -0.1, "bader_charges_e": {"F1": -0.86, "Si2": 1.4, "I3": -0.33, "I4": -0.31}, "work_function_eV": {"clean": 5.01, "with_it": 5.0}, "d_band_centre_of_the_bonded_atoms_when_clean_eV": -1.77, "largest_move_of_a_slab_atom_Å": 0.29, "wavenumbers_cm-1": "20i 26 39 47 72 94 142 156 162 232 312 817", "structure_Å": "F1 0.00 0.00 3.22; Si2 -0.61 0.71 1.91; I3 -3.14 0.90 2.65; I4 0.47 3.16 2.63; Ni(s) -0.38 -0.30 -0.03; Ni(s) 0.11 2.20 0.16; Si(s) -4.01 0.61 -0.03"}}, "run_times": ["a search for a fragment's poses with the learned potential PET-MAD (84 atoms): 491 s on 16 vCPUs (Intel Xeon).", "a search for a step's saddles with the learned potential PET-MAD (84 atoms): 1,600 s on 16 vCPUs (AMD EPYC).", "rev-vdW-DF2 search for a saddle and its ends in our DFT code, with the learned potential PET-MAD choosing the steps, 2 runs (84 atoms): 466 to 902 s each on 16 vCPUs (Intel Xeon).", "rev-vdW-DF2 relaxation of a slab in our DFT code (80 atoms): 40 s on 16 vCPUs (Intel Xeon).", "rev-vdW-DF2 single point on a slab in our DFT code, with a search for lower electronic states, 3 runs (80 to 84 atoms): 25 to 288 s each on 16 vCPUs (AMD EPYC, Intel Xeon).", "r²SCAN+rVV10 single point on a slab in our DFT code, with a search for lower electronic states, 2 runs (80 to 84 atoms): 204 to 243 s each on 16 vCPUs (Intel Xeon).", "optB88-vdW single point on a slab in our DFT code, with a search for lower electronic states, 2 runs (80 to 84 atoms): 48 to 64 s each on 16 vCPUs (AMD EPYC, Intel Xeon).", "RPBE single point on a slab in our DFT code, with a search for lower electronic states, 2 runs (80 to 84 atoms): 28 to 61 s each on 16 vCPUs (AMD EPYC, Intel Xeon).", "searches for saddles and their ends with a learned potential, and not DFT (84 atoms): 18 s on one shared H100.", "rev-vdW-DF2 force constants of an adsorbate by finite differences in our DFT code (84 atoms): 318 s on 16 vCPUs (AMD EPYC)."]}